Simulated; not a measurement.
{"formula": "Rb3Cr2SnBr9", "space_group": "P-3m1", "property": "relaxed structure and formation energy", "method": {"name": "r²SCAN+U+rVV10 (U = 1 eV on Cr)", "program": "dft", "known_error": "On oxides and halides with a U in our tests, it missed measured formation enthalpies by 0.03 eV per atom and volumes by 2% on average. Its competing phases and elements may have used any of our builds. Put on one zero, their energies agreed within 0.13 meV per atom in nine of ten, but about one magnetic run in fifty ended in another state."}, "notes": ["A learned potential took the relaxation's first steps, and DFT finished it. No distortion of lower symmetry was looked for, except any that an order of spins or orbitals brings, so the crystal may be unstable against one.", "The values with spin–orbit coupling rest on a further run, with no atom moved and the spins started along c. All the others leave it out.", "The hull is built from a list of measured and predicted phases of these elements, in the same method. Most of those were relaxed by a learned potential and then loosely by DFT, which in a few left the potential's cell as it was.", "The energies of the metals with a U, and of O₂, F₂ and Cl₂, each have a shift that is fitted to measured formation enthalpies.", "The states at the Fermi level are averaged over about 0.1 eV.", "A label such as Rb1 counts that element's sites, in the structure's order.", "The formation energy is relative to bcc Rb, Cr's fitted energy, grey Sn and solid Br₂.", "Our list of phases has no other structure of this formula, so none was compared.", "r²SCAN+U+rVV10 can choose the wrong magnetic order, or give one to a crystal that really has none."], "caution": "Some of these results are doubtful; see the notes after them.", "values": {"formation_energy_eV_per_atom": -1.337, "energy_above_hull_meV_per_atom": 42, "band_gap_eV": 0.0, "states_at_fermi_level_per_eV_per_atom": 0.09, "unenhanced_sommerfeld_coefficient_mJ_per_K2_per_mol_of_atoms": 0.22, "density_g_per_cm3": 4.2, "volume_Å3_per_atom": 31.57, "magnetic_order": "ferromagnetic", "kind_of_order_is_decided_in_this_method": true, "net_moment_μB_per_formula_unit": 8.0, "formation_energy_with_spin_orbit_eV_per_atom": -1.332, "band_gap_with_spin_orbit_eV": 0.0, "states_at_fermi_level_with_spin_orbit_per_eV_per_atom": 0.09, "dimensions_of_bonding": 3, "is_polar": false, "nearest_neighbours_Å": {"Cr–Br": 2.62, "Sn–Br": 2.85, "Rb–Br": 3.77}, "neighbours": {"Rb1": "12 Br (6 at 3.78 and 6 at 3.81 Å) [RbBr₁₂ cuboctahedron]", "Rb2": "12 Br (3 at 3.77, 6 at 3.81 and 3 at 3.94 Å) [RbBr₁₂ cuboctahedron]", "Cr": "6 Br (3 at 2.62 and 3 at 2.63 Å) [CrBr₆ octahedron]", "Sn": "6 Br at 2.85 Å [SnBr₆ octahedron]", "Br1": "2 Cr at 2.63 Å (180° apart) and 4 Rb (2 at 3.77 and 2 at 3.81 Å)", "Br2": "1 Cr at 2.62 Å, 1 Sn at 2.85 Å (Cr–Br–Sn 180°) and 4 Rb (1 at 3.78, 2 at 3.81 and 1 at 3.94 Å)"}, "lowest_mixture_of_other_formulas": [{"formula": "RbCrBr3", "space_group": "C2/c", "share_of_atoms": 0.667, "formation_energy_eV_per_atom": -1.401, "structure_is_by_analogy": true}, {"formula": "Rb3Sn2Br7", "space_group": "P2_1/c", "share_of_atoms": 0.2, "formation_energy_eV_per_atom": -1.453, "structure_is_by_analogy": true}, {"formula": "RbSn2Br5", "space_group": "I4/mcm", "share_of_atoms": 0.133, "formation_energy_eV_per_atom": -1.161, "structure_is_from": "the Materials Project"}], "energy_above_that_mixture_meV_per_atom": 42}, "structure": {"cell": {"a": 7.624, "c": 9.408}, "sites": [["Rb", "1a", 0, 0, 0], ["Rb", "2d", "1/3", "2/3", 0.3258], ["Cr", "2d", "1/3", "2/3", 0.846], ["Sn", "1b", 0, 0, 0.5], ["Br", "3e", 0.5, 0, 0], ["Br", "6i", 0.1738, 0.8262, 0.6801]], "relaxed_in": "r²SCAN+U+rVV10 (U = 1 eV on Cr)", "before_relaxation": {"source": "a calculated one from the Alexandria database", "space_group": "P-3m1", "cell": {"a": 7.74, "c": 9.548}, "sites": [["Rb", "1a", 0, 0, 0], ["Rb", "2d", "1/3", "2/3", 0.3232], ["Cr", "2d", "1/3", "2/3", 0.8456], ["Sn", "1b", 0, 0, 0.5], ["Br", "3e", 0.5, 0, 0], ["Br", "6i", 0.1747, 0.8253, 0.682]]}}, "notes_on_the_results": {"notes": ["Through its 6 Br, Cr shares corners with 3 Cr (Cr–Br–Cr 180°) and 3 Sn. Through its 6 Br, Sn shares corners with 6 Cr. That count leaves out Rb.", "The Cr ions lie on a symmetry axis and, by a rough count from the net moment, may have their d level partly filled, and no run started from a Jahn–Teller distortion that alternates from ion to ion. So r²SCAN+U+rVV10 could have missed a gap that needs such a distortion, or an order of the orbitals or charges.", "Occupations of the d shells' natural orbitals, out of 1 for each spin, with U = 1 eV on Cr: Cr, majority 0.99 × 3, 0.68 × 2 and minority 0.12 × 2, 0.04 × 3.", "The electrons with a U may settle in several states, and this is the lowest that a search found in this cell.", "Its Fermi level lies about 0.7 eV above a gap of about 0.6 eV, with 2 electrons between them for every 15 atoms, and about 1.4 eV below a gap of about 0.4 eV, with 2 holes between them for every 15 atoms.", "With spin–orbit coupling it has no gap, as the last band that the electrons could fill and the next, of both spins together, overlap by at least 0.33 eV. Without it there is none, as they overlap by at least 0.35 eV. The two overlaps come from different k-points, so a change in them needn't all be the coupling's.", "The crystal comes out as a metal with its U, which suits insulators: a U favours moments, and an order of charges or orbitals that would open a gap can be missed."]}, "run_times": {"relaxation_and_ground_state": ["The learned potential PET-OMat, first guess at the structure, which DFT may not use (15 atoms): 9 s on 4 vCPUs (AMD EPYC).", "r²SCAN+U+rVV10 single point, 13 runs (15 atoms, spin-polarised): from 22 s (18 k-points, light settings) to 93 s (18 k-points) on 4 vCPUs (Intel Xeon), summing to 11 min.", "r²SCAN+U+rVV10 single point, 11 runs (spin-polarised): from 5 s (15 atoms, 4×4×4 k-mesh, light settings) to 57 s (30 atoms, 144 k-points) on 16 vCPUs, summing to 4.5 min.", "r²SCAN+U+rVV10 search for the lowest filling of the orbitals, 2 runs (15 atoms, 9 k-points, spin-polarised, light settings): 34 s to 5.8 min each on 4 vCPUs (Intel Xeon).", "r²SCAN+U+rVV10 relaxation (15 atoms, 100 k-points, spin-polarised, 5 steps): 50 s on 16 vCPUs (Intel Xeon).", "r²SCAN+U+rVV10 single point (15 atoms, 36 k-points, spin-polarised, light settings): 1.9 min on 4 vCPUs (Intel Xeon).", "r²SCAN+U+rVV10 single point with band energies, 3 runs (15 atoms, 243 k-points, spin-polarised): from 9 s (bands at 12 k-points) to 56 s (bands at 84 k-points) on 16 vCPUs, summing to 1.9 min.", "r²SCAN+U+rVV10 single point with density of states (15 atoms, 36 k-points, 288-point k-mesh for the density of states, spin-polarised): 70 s on 16 vCPUs (Intel Xeon).", "r²SCAN+U+rVV10+SOC single point with density of states (15 atoms, 36 k-points, 288-point k-mesh for the density of states): 4.5 min on 16 vCPUs (Intel Xeon).", "r²SCAN+U+rVV10+SOC single point with band energies (15 atoms, 36 k-points, bands at 17 k-points): 47 s on 16 vCPUs (Intel Xeon).", "Together these used 4.9 vCPU-hours."]}}